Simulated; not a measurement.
{"formula": "Ag2In2SeS3", "space_group": "C2", "property": "core-level shift in X-ray photoemission", "of": {"line": "Se 3d", "reference": "2H-NbSe₂, in space group 194"}, "method": {"name": "r²SCAN without spin–orbit coupling, with a core electron taken out of one atom in a supercell of 48 atoms, and the valence electrons relaxed (ΔSCF). Our own script subtracts the reference crystal's result", "program": "VASP 6.6.1, with our DFT code and pydefect 0.10.1 for a charged supercell's images", "known_error": "In our tests on 31 lines of mostly covalent crystals with a gap and no oxygen or halogen, it missed the measured shifts by 0.3 eV on average, usually too high, and by about 0.9 in diamond, AlN and ZnS, while in ionic oxides most shifts were about 1 eV too high."}, "notes": ["The hole leaves the supercell charged. The screening part includes a correction of +0.28 eV for its periodic images, with the electrons' permittivity of 6.9 to 7.1 that our DFT code gives in r²SCAN.", "Counted from the valence band's top, as the known error's measurements of such crystals are too, a shift tells as much of that top as of the atom's charge. Counted from the Fermi level, as most spectra are, the line would lie higher by up to that top's real distance from the conduction band. The top is r²SCAN's, whose error differs between kinds of state, so a small shift between two crystals with unlike tops may be the functional's.", "A positive shift is a higher binding energy than the reference's. The initial-state part is from the level's depth in the ground state, and the screening part is positive where the hole is screened less well than in the reference. Satellites, vibrations and surfaces are left out.", "The level's depth is from the crystal's own cell, and the screening part from two runs of the supercell with the same settings, with the hole and without. There the hole's atom is a species of its own, and the others may have softer PAW files.", "The reference was calculated at its measured structure.", "The remaining notes are on the crystal's structure and ground state.", "r²SCAN+rVV10 puts Cu's and Ag's filled d levels too high, so such a compound's gap is typically 0.6 to 1.1 eV too narrow, and can close."], "structure": {"cell": {"a": 12.827, "b": 5.879, "c": 5.974, "beta": 117.4}, "sites": [["Ag", "4c", 0.1346, 0, 0.8647], ["In", "4c", 0.1251, 0.4866, 0.377], ["Se", "2a", 0, 0.7459, 0], ["S", "2b", 0, 0.2502, 0.5], ["S", "4c", 0.2479, 0.2338, 0.2631]], "relaxed_in": "r²SCAN+rVV10", "starting_structure": "a calculated one from the Open Quantum Materials Database"}, "values": {"binding_energy_from_the_valence_band_top_eV": 53.65, "binding_energy_shift_eV": 0.55, "initial_state_part_eV": -0.06, "screening_part_eV": 0.6, "counted_from": "the valence band's top", "reference_counted_from": "the Fermi level"}, "ground_state": {"method": "r²SCAN+rVV10", "program": "our DFT code", "energy_above_hull_meV_per_atom": 7, "magnetic_order": "none"}, "run_times": {"this_property": ["Our DFT code, r²SCAN DFPT permittivity and Born charges with their ground state (8 atoms, 180 k-points, further k-points of its own for the field's response): 43 s on 16 vCPUs (AMD EPYC).", "pydefect, image-charge correction: 1 s on 4 vCPUs (AMD EPYC).", "Its runs, timed or not, include those on its reference."]}}